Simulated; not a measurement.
{"formula": "RbI", "space_group": "Fm-3m", "property": "the elastic constants, and the bulk, shear and Young's moduli, in a hybrid", "method": {"name": "small strains in a hybrid, starting from the crystal as relaxed in B3LYP", "program": "dft", "run_in": "B3LYP", "as_run": ["The DFT code strained the relaxed crystal in B3LYP. Its stresses are corrected for a coarse k-mesh by runs of r²SCAN."], "in_general": "The crystal is strained slightly along each independent direction, in the hybrid that relaxed it and its own magnetic order. Each cell's atoms are relaxed on a coarse k-mesh, and r²SCAN's change of stress on a fine one corrects for that, except in a magnetic or correlated insulator, or where a strain nearly closes r²SCAN's gap. The moduli are Hill's means at 0 K. The DFT code relaxes the crystal and each strained cell's atoms, and gives the stresses. Our own scripts combine them and fit the constants."}, "notes": ["The DFT code strained the relaxed crystal in B3LYP. Its stresses are corrected for a coarse k-mesh by runs of r²SCAN."], "values": {"bulk_modulus_in_GPa": 9, "shear_modulus_in_GPa": 5, "Young's_modulus_in_GPa": 12}, "structure": {"cell": {"a": 7.574}, "sites": [["Rb", "4a", 0, 0, 0], ["I", "4b", 0.5, 0.5, 0.5]], "relaxed_in": "B3LYP", "starting_structure": "a measured one from the Crystallography Open Database"}, "notes_on_the_results": {"notes": ["Elastic constants in GPa (atoms relaxed under strains of about 1%): C₁₁ = 20.1, C₁₂ = 3.2, C₄₄ = 3.3.", "A polycrystal, by Hill's mean: bulk modulus 8.9 GPa, shear modulus 4.9 GPa, Young's modulus 12.4 GPa, Poisson's ratio 0.27.", "Held at the hybrid's lattice and not its own, and with its atoms relaxed, r²SCAN gives a bulk modulus of 7.6 GPa and a shear modulus of 4.8 GPa."]}, "run_times": {"this_calculation": ["r²SCAN relaxation in a fixed cell for the elastic constants, 3 runs (2 atoms, 6×6×6 k-mesh, 1 step): 4 to 9 s each on 4 vCPUs (AMD EPYC), summing to 22 s.", "B3LYP relaxation in a fixed cell for the elastic constants, 2 runs (2 atoms, 3×3×3 k-mesh, 1 step): 3 s each on 16 vCPUs (AMD EPYC).", "r²SCAN single point for the elastic constants, 4 runs (2 atoms): from 2 s (3×3×3 k-mesh) to 5 s (6×6×6 k-mesh) on 4 vCPUs (AMD EPYC), summing to 14 s.", "Together these used 4.0 vCPU-minutes."]}}